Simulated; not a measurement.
{"subject": "AlP with Si on 6.25% of the Al sites (1.5×10²¹ cm⁻³)", "series": ["Dopants on 6.25% of the Al sites of AlP (1.5×10²¹ cm⁻³)", "Si on Al in AlP"], "host": {"name": "AlP", "space_group": "F-43m", "conventional_vectors_ang": {"a": [5.478, 0.0, 0.0], "b": [0.0, 5.478, 0.0], "c": [0.0, 0.0, 5.478]}, "about": "Its lattice was relaxed beforehand in our DFT code, with r²SCAN.", "conduction_edge_at": "X", "valence_edge_at": "Γ"}, "cell": {"about": "One neutral dopant in a periodic cell with the undoped lattice, so the dopants form an ordered array, all of them substitutional, with no pairs, clusters or compensating defects. It doesn't show whether so much can be dissolved, or how much of it would be active in a real sample. In particular, one neutral dopant can't form a negative DX centre by taking another's electron.", "formula": "Al15P16Si", "nearest_dopants_apart_ang": 9.5, "vectors_ang": [[-5.478, 5.478, 5.478], [5.478, -5.478, 5.478], [5.478, 5.478, -5.478]]}, "structure": {"method": "r²SCAN in VASP 6.6.1 (our patched build), on a k-mesh of 3×3×3, through Γ, with our own optimiser. PBEsol first relaxed 6 starts with no symmetry in a cell of 64 atoms: the dopant on its site, with its neighbours moved out or in, with a bond broken in either of two ways, and shaken. r²SCAN then relaxed the lowest few there, each with the symmetry that it nearly had, and the best once more with no symmetry and a bond stretched. The lowest, and up to three others that might be lower at this concentration, were then relaxed in this cell. A form with less symmetry is taken only if it's lower by about 0.03 eV. In r²SCAN, a dopant whose valence differs from the replaced atom's began with a moment, and unless one is given lost it, or was lower without it. A hybrid's own relaxation, which wasn't run, might trap a carrier that this leaves free.", "site": "Al site, beside 4 P", "point_group": "-43m", "keeps_the_site's_symmetry": true, "dopant's_move_ang": 0.0, "bonds_ang": ["P 2.296", "P 2.296", "P 2.296", "P 2.296"], "the_replaced_atom's_bonds_ang": ["P 2.372", "P 2.372", "P 2.372", "P 2.372"], "atoms_near_the_dopant_ang": ["Si 0.000 0.000 0.000", "P 1.326 -1.326 -1.326", "P -1.326 1.326 -1.326", "P -1.326 -1.326 1.326", "P 1.326 1.326 1.326", "Al 0.025 -2.734 2.734", "Al 0.025 2.734 -2.734", "Al -2.734 0.025 2.734", "Al 2.734 2.734 -0.025", "Al 2.734 -0.025 2.734", "Al -2.734 2.734 0.025", "Al -0.025 2.734 2.734", "Al -0.025 -2.734 -2.734", "Al 2.734 0.025 -2.734", "Al 2.734 -2.734 0.025", "Al -2.734 -0.025 -2.734", "Al -2.734 -2.734 -0.025"]}, "lattice_strain": {"method": "r²SCAN in VASP 6.6.1 (our patched build): the doped cell's stress, less the undoped cell's and corrected for the plane waves' cutoff and the forces left on its atoms, over the host's stiffness. This is the strain that would free the cell, to first order, averaged over the dopant's orientations. It includes the free carriers' own effect. The bands below are at the undoped lattice, and the gap's further change is the undoped host's under this strain, in r²SCAN.", "known_error": "Against measured lattices, for 17 dopants in Si, Ge, diamond, GaAs, GaSb and two oxides, the median error in the strain over the dopants' density was 0.25 Å³, or 9%, with every sign right, which passed our check. In those oxides, Nb's in SrTiO₃ was 1% too large, and Sn's in In₂O₃ 37% too small. It has no layered host.", "mean_linear_strain_percent": -0.372, "linear_strain_over_the_dopants'_density_ang3": -2.44, "gap's_further_change_eV": -0.02}, "bands": {"method": "Each method is a self-consistent run in VASP 6.6.1 (our patched build) on the structure above, with a Gaussian smearing of 0.08 eV and no spin–orbit coupling. Our own script unfolds its orbitals by projecting them on the host's Bloch states. A doped cell's band edge is where most of the weight of the host's edge state has gone, so the dopant's own states may lie in the gap beyond it. Where the dopant splits degenerate states, an edge or valley is the mean of those that fold onto one k-point of the cell. Changes are from the same cell with no dopant, and an edge's own shift is against the mean potential at the cores of the host's atoms beyond the dopant's neighbours. A share on an atom is that of the weight within all the atoms' spheres. Carriers count as free where over half of their orbital (or 35%, if that gives a whole number of them) lies on the host's few states nearest the edge, or nearly all on its nearest dozen, and the edge itself holds some. Two filled orbitals that share one such state evenly count as one. The plane waves reach 330 eV, with the PAW files Al_GW, P_GW and Si_GW. The undoped host's Fermi surface for that many carriers comes from fine k-meshes of its primitive cell, in the same method, at 0 K, and gives the rigid bands' values. The unfolded band's shift and slope at 2 pairs of k-points then give the values with the dopant, and those with the same carriers in a uniform background in its place. Those points lie away from the array's Bragg planes, on HSE06's surface for the nearest of 0.5, 1, 2 or 3 carriers in the cell. An ordered array also slows an orbital just by mixing in the host's states that it folds nearby, as a random alloy wouldn't. So the slope is divided by that which the same mixture of up to 14 of the nearest would have in the rigid bands. The Fermi level and the edges keep the array's repulsion between those states, except among nearly level ones, whose mean is taken. The optical mass is ne²/ε₀ωp², with ωp unscreened, so a measured plasma edge lies lower by about √ε∞. It has no enhancement by phonons. None of these functionals has the carriers' dynamical screening, which narrows a real doped crystal's gap, and only the hybrid has part of their exchange.", "known_error": "The masses missed our check against measured plasma energies: for 10 pairs of host and dopant, HSE06's median error was 32%, and the meta-GGAs' 19 to 34%. In HSE06, Mo in In₂O₃ got no mass, and counts as a miss. P in Ge was within 1%, Sn in In₂O₃ about 10% too light, C in GaAs 45% too heavy, and Nb in SrTiO₃ 65% too light. Two labs' masses for Al in ZnO themselves differ by a factor of 1.8. The rise of the absorption edge, or of the Fermi level over the valence edge, missed our check: for 10 donors in oxides and GaN, HSE06's was always above the measured one, by a median of 0.24 eV, or 82%, and the meta-GGAs' by 0.23 to 0.29 eV. It had the right order in 39 of the 41 pairs of one lab's samples that differ by over 0.05 eV. The gap's narrowing by carriers missed our check: for Si in β-Ga₂O₃ and Zn in GaAs, HSE06 gave only about 12% of that inferred from measurements, and the meta-GGAs about 5%. In our tests on F in ZnO and Al in Si, a cutoff of 620 eV with finer grids moved the meta-GGAs' change of gap, Fermi level and mass by at most 1%. For Al in 54 atoms of Si, a finer k-mesh moved HSE06's by 3%, 1% and under 1%. The array's shape matters. For 147 dopants in two shapes of cell, scaled to one concentration, r²SCAN's change of gap differed by a median of 0.012 eV (28% of it), and for one in ten by over 0.04 eV, or more than its own size. Between two shapes of cell, for 120 donors and acceptors in r²SCAN, the dopant's effect on the Fermi level differed by a median of 0.006 eV (2% of its depth), and for one in ten by over 0.04 eV (9%). Its effect on the mass differed by under 4% of the mass for nine in ten.", "HSE06, a screened hybrid": {"k_mesh": "2×2×2, shifted off Γ", "spin": "It was run without spin.", "outcome": "Each dopant gives 1 free electron to the host's conduction band, or 1.5×10²¹ cm⁻³.", "undoped_gap_eV": 2.284, "gap_change_eV": -0.074, "conduction_edge": {"shift_eV": -0.136, "weight_kept_percent": 98, "on_the_dopant_percent": 6.0}, "valence_edge": {"shift_eV": -0.063, "weight_kept_percent": 98, "on_the_dopant_percent": 0.7}, "free_electrons": {"with_the_dopant": {"fermi_level_above_the_conduction_edge_eV": 0.497, "fermi_level_above_the_valence_edge_eV": 2.707, "optical_mass_in_electron_masses": 0.463, "unscreened_plasma_energy_eV": 2.13}, "undoped_in_a_uniform_background": {"gap_change_eV": -0.074, "fermi_level_above_the_conduction_edge_eV": 0.548, "optical_mass_in_electron_masses": 0.432, "unscreened_plasma_energy_eV": 2.2}, "undoped_with_rigid_bands": {"fermi_level_above_the_conduction_edge_eV": 0.534, "optical_mass_in_electron_masses": 0.443, "unscreened_plasma_energy_eV": 2.18, "states_at_the_fermi_level_per_eV_cm3": 5.2e+21}}, "band_at_the_fermi_surface": {"slope_over_the_undoped_band's": 0.96, "at_each_pair_of_k_points": [0.94, 0.97], "with_only_the_seven_nearest_put_down_to_the_array": 0.94, "with_the_array's_own_slowing": 0.93, "weight_kept_percent": 94, "on_the_dopant_percent": 8.6, "mostly_in_its_shell": "p", "on_the_replaced_atom_when_undoped_percent": 3.6}}, "r²SCAN, a meta-GGA": {"k_mesh": "6×6×6, shifted off Γ", "spin": "It was run without spin.", "outcome": "Each dopant gives 1 free electron to the host's conduction band, or 1.5×10²¹ cm⁻³.", "undoped_gap_eV": 1.933, "gap_change_eV": -0.034, "conduction_edge": {"shift_eV": -0.094, "weight_kept_percent": 98, "on_the_dopant_percent": 6.4}, "valence_edge": {"shift_eV": -0.059, "weight_kept_percent": 98, "on_the_dopant_percent": 0.7}, "free_electrons": {"with_the_dopant": {"fermi_level_above_the_conduction_edge_eV": 0.467, "fermi_level_above_the_valence_edge_eV": 2.366, "optical_mass_in_electron_masses": 0.491, "unscreened_plasma_energy_eV": 2.07}, "undoped_in_a_uniform_background": {"gap_change_eV": -0.021, "fermi_level_above_the_conduction_edge_eV": 0.521, "optical_mass_in_electron_masses": 0.454, "unscreened_plasma_energy_eV": 2.15}, "undoped_with_rigid_bands": {"fermi_level_above_the_conduction_edge_eV": 0.517, "optical_mass_in_electron_masses": 0.457, "unscreened_plasma_energy_eV": 2.14, "states_at_the_fermi_level_per_eV_cm3": 5.4e+21}, "rigid_bands'_change_with_spin_orbit_coupling": {"fermi_level's_depth_eV": 0.0, "optical_mass_percent": 0}}, "band_at_the_fermi_surface": {"slope_over_the_undoped_band's": 0.93, "at_each_pair_of_k_points": [0.91, 0.94], "with_only_the_seven_nearest_put_down_to_the_array": 0.91, "with_the_array's_own_slowing": 0.9, "weight_kept_percent": 92, "on_the_dopant_percent": 9.4, "mostly_in_its_shell": "p", "on_the_replaced_atom_when_undoped_percent": 3.6}}, "TASK, a meta-GGA made for band gaps": {"k_mesh": "6×6×6, shifted off Γ", "spin": "It was run without spin.", "outcome": "Each dopant gives 1 free electron to the host's conduction band, or 1.5×10²¹ cm⁻³.", "undoped_gap_eV": 2.491, "gap_change_eV": -0.104, "conduction_edge": {"shift_eV": -0.161, "weight_kept_percent": 98, "on_the_dopant_percent": 6.8}, "valence_edge": {"shift_eV": -0.057, "weight_kept_percent": 98, "on_the_dopant_percent": 0.7}, "free_electrons": {"with_the_dopant": {"fermi_level_above_the_conduction_edge_eV": 0.502, "fermi_level_above_the_valence_edge_eV": 2.889, "optical_mass_in_electron_masses": 0.469, "unscreened_plasma_energy_eV": 2.12}, "undoped_in_a_uniform_background": {"gap_change_eV": -0.093, "fermi_level_above_the_conduction_edge_eV": 0.567, "optical_mass_in_electron_masses": 0.426, "unscreened_plasma_energy_eV": 2.22}, "undoped_with_rigid_bands": {"fermi_level_above_the_conduction_edge_eV": 0.55, "optical_mass_in_electron_masses": 0.438, "unscreened_plasma_energy_eV": 2.19, "states_at_the_fermi_level_per_eV_cm3": 5.1e+21}}, "band_at_the_fermi_surface": {"slope_over_the_undoped_band's": 0.93, "at_each_pair_of_k_points": [0.92, 0.94], "with_only_the_seven_nearest_put_down_to_the_array": 0.92, "with_the_array's_own_slowing": 0.9, "weight_kept_percent": 91, "on_the_dopant_percent": 10.0, "mostly_in_its_shell": "p", "on_the_replaced_atom_when_undoped_percent": 3.4}}, "LAK, a meta-GGA made for gaps and bonding": {"k_mesh": "6×6×6, shifted off Γ", "spin": "It was run without spin.", "outcome": "Each dopant gives 1 free electron to the host's conduction band, or 1.5×10²¹ cm⁻³.", "undoped_gap_eV": 2.399, "gap_change_eV": -0.041, "conduction_edge": {"shift_eV": -0.103, "weight_kept_percent": 97, "on_the_dopant_percent": 7.0}, "valence_edge": {"shift_eV": -0.062, "weight_kept_percent": 98, "on_the_dopant_percent": 0.7}, "free_electrons": {"with_the_dopant": {"fermi_level_above_the_conduction_edge_eV": 0.417, "fermi_level_above_the_valence_edge_eV": 2.775, "optical_mass_in_electron_masses": 0.527, "unscreened_plasma_energy_eV": 1.99}, "undoped_in_a_uniform_background": {"gap_change_eV": -0.013, "fermi_level_above_the_conduction_edge_eV": 0.479, "optical_mass_in_electron_masses": 0.482, "unscreened_plasma_energy_eV": 2.09}, "undoped_with_rigid_bands": {"fermi_level_above_the_conduction_edge_eV": 0.477, "optical_mass_in_electron_masses": 0.483, "unscreened_plasma_energy_eV": 2.08, "states_at_the_fermi_level_per_eV_cm3": 5.8e+21}}, "band_at_the_fermi_surface": {"slope_over_the_undoped_band's": 0.92, "at_each_pair_of_k_points": [0.9, 0.93], "with_only_the_seven_nearest_put_down_to_the_array": 0.9, "with_the_array's_own_slowing": 0.87, "weight_kept_percent": 90, "on_the_dopant_percent": 10.0, "mostly_in_its_shell": "p", "on_the_replaced_atom_when_undoped_percent": 3.6}}, "agreement": "The methods agree on the number of free carriers. At the undoped lattice the gap narrows in HSE06, r²SCAN, TASK and LAK. Against the rigid bands', the optical mass changes by no more than 8% in HSE06, r²SCAN and TASK, and rises in LAK. That difference may be due to the correction for the array, rather than to the functionals."}, "run_times": ["PBEsol relaxation of a doped cell in VASP, 6 runs (64 atoms): 160 to 307 s each on 8 vCPUs (AMD EPYC, Intel Xeon).", "r²SCAN relaxation of a doped cell in VASP (64 atoms): 355 s on 16 vCPUs (Intel Xeon).", "r²SCAN relaxation of a doped cell in VASP (64 atoms): 926 s on 32 vCPUs (AMD EPYC).", "r²SCAN relaxation of a doped cell in VASP (32 atoms): 235 s on 8 vCPUs (AMD EPYC).", "r²SCAN bands of the doped cell in VASP (32 atoms): 361 s on 8 vCPUs (AMD EPYC).", "r²SCAN stress of the doped cell in VASP (32 atoms): 436 s on 8 vCPUs (AMD EPYC).", "r²SCAN stress of the undoped cell in VASP (32 atoms): 349 s on 8 vCPUs (AMD EPYC).", "r²SCAN bands of the undoped cell in VASP (32 atoms): 328 s on 8 vCPUs (AMD EPYC).", "r²SCAN bands of the undoped cell with carriers in a uniform background in VASP (32 atoms): 290 s on 8 vCPUs (AMD EPYC).", "TASK bands of the doped cell in VASP (32 atoms): 334 s on 8 vCPUs (Intel Xeon).", "TASK bands of the undoped cell in VASP (32 atoms): 329 s on 8 vCPUs (AMD EPYC).", "TASK bands of the undoped cell with carriers in a uniform background in VASP (32 atoms): 254 s on 8 vCPUs (AMD EPYC).", "LAK bands of the doped cell in VASP (32 atoms): 307 s on 8 vCPUs (AMD EPYC).", "LAK bands of the undoped cell in VASP (32 atoms): 335 s on 8 vCPUs (AMD EPYC).", "LAK bands of the undoped cell with carriers in a uniform background in VASP (32 atoms): 337 s on 8 vCPUs (AMD EPYC).", "HSE06 bands of the doped cell in VASP (32 atoms): 322 s on 16 vCPUs (AMD EPYC).", "HSE06 bands of the undoped cell in VASP (32 atoms): 320 s on 16 vCPUs (AMD EPYC).", "HSE06 bands of the undoped cell with carriers in a uniform background in VASP (32 atoms): 334 s on 16 vCPUs (Intel Xeon)."]}